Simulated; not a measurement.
{"formula": "PbLu2S4", "space_group": "Pnma", "property": "orbital make-up of the electronic states", "method": {"name": "r²SCAN, with Löwdin's projections of the states", "program": "our DFT code", "known_error": "In our tests on 61 crystals, our DFT code and VASP agreed within 0.05 eV on a centre and 1 point on a share nine times in ten, but another choice of orbitals often changes a share by 10 to 60% of itself, and typically moves a centre by 0.1 eV, or by 0.3 for an early metal's d and 0.7 for a metal's p."}, "notes": ["Our DFT code projects the states on free atoms' orbitals, made orthogonal by Löwdin's method, and our own script averages over energy, so counts and shares are approximate.", "A shell's centre is the mean energy of the middle 80% of its filled states, over all its element's atoms, and its marks are the means around their 10% and 90% points. Its count includes its share of the bonds, so a formally empty shell has one too.", "Energies are from the valence-band top, and states are counted down to −12 eV, or −17 for Pb 6s, Pb 6p, Lu 5d and S 3p. A shell may have gaps between its marks, so its centre is a mean and needn't be a level. Weight in a distant band can pull a mark far out, and the centre too.", "The shares of the highest filled and the lowest empty state are means over any states that are degenerate with them. Those within 0.3 eV can differ, since a flatter band nearby can outweigh that state.", "The rest of the states lies in shells that aren't named, such as most elements' outer s, or in no orbital, as between the atoms. Most metals' empty p shells aren't projected on, so their neighbours' counts and shares take in part of that weight.", "The d shell of Lu is wide enough to take in part of the neighbours' states, so its weight in the filled states can be too high.", "r²SCAN puts Lu's filled 4f levels too high, so their centre is too shallow.", "These states are calculated without spin–orbit coupling, which would split Lu 4f and Pb 6p.", "The remaining notes are on the crystal's structure and ground state.", "The gap in r²SCAN is typically 20 to 30% too narrow, by our tests.", "With spin–orbit coupling a gap in r²SCAN is usually too narrow, so it needn't be nearer the real one than the gap without."], "caution": "The crystal's structure or ground state is in some doubt; see the notes after the results.", "values": {"filled_shells": {"Pb 6s": {"electrons_per_atom": 1.9, "centre_eV": -6.71, "lower_mark_eV": -8.5, "upper_mark_eV": -1.3}, "Pb 6p": {"electrons_per_atom": 1.4, "centre_eV": null, "lower_mark_eV": null, "upper_mark_eV": -1.4}, "Lu 5d": {"electrons_per_atom": 1.8, "centre_eV": null, "lower_mark_eV": null, "upper_mark_eV": -1.1}, "Lu 4f": {"electrons_per_atom": 14.0, "centre_eV": -3.79, "lower_mark_eV": -4.0, "upper_mark_eV": -3.6}, "S 3p": {"electrons_per_atom": 4.7, "centre_eV": -1.93, "lower_mark_eV": -3.6, "upper_mark_eV": -0.6}}, "shares_within_0.3_eV_of_the_valence_band_top_percent": {"S 3p": 86, "Pb 6s": 5, "Lu 5d": 3, "Lu 4f": 2, "Pb 6p": 1, "the rest": 2}, "shares_within_0.3_eV_of_the_conduction_band_bottom_percent": {"Lu 5d": 41, "Pb 6p": 39, "S 3p": 10, "the rest": 9}, "shares_of_the_highest_filled_state_percent": {"S 3p": 93, "Pb 6s": 2, "Lu 4f": 2, "the rest": 2}, "shares_of_the_lowest_empty_state_percent": {"Lu 5d": 45, "Pb 6p": 39, "S 3p": 9, "the rest": 8}}, "structure": {"cell": {"a": 12.059, "b": 3.889, "c": 14.047}, "sites": [["Pb", "4c", 0.2525, 0.25, 0.1675], ["Lu", "4c", 0.0605, 0.25, 0.3858], ["Lu", "4c", 0.0859, 0.25, 0.9044], ["S", "4c", 0.0883, 0.25, 0.5732], ["S", "4c", 0.2973, 0.25, 0.8353], ["S", "4c", 0.3766, 0.25, 0.5323], ["S", "4c", 0.461, 0.25, 0.2827]], "relaxed_in": "r²SCAN", "starting_structure": "a calculated one from the Materials Project"}, "ground_state": {"method": "r²SCAN", "program": "our DFT code", "energy_above_hull_meV_per_atom": 0, "magnetic_order": "none"}, "notes_on_the_results": {"notes": ["Part of Pb 6p lies far down, among the s bands, which pull its lower mark down to −11.9 eV, and can pull its centre too, which comes out at −3.95 eV, so neither is given as a value.", "Part of Lu 5d lies far down, among the s bands, which pull its lower mark down to −11.8 eV, and can pull its centre too, which comes out at −3.85 eV, so neither is given as a value.", "The remaining notes are on the crystal's structure and ground state.", "The ground state's band edges weren't searched for again with spin–orbit coupling, so its gap with that may be too wide."]}, "run_times": {"this_property": ["Our DFT code, r²SCAN single point with density of states (28 atoms, 63 k-points, 280-point k-mesh for the density of states): 59 s on 16 vCPUs (AMD EPYC)."]}}